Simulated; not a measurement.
{"formula": "CsSbTeO6", "space_group": "P312", "property": "spin–orbit splittings at the band edges", "method": {"name": "r²SCAN with spin–orbit coupling", "program": "dft", "known_error": "In our tests on 11 semiconductors with no atom heavier than tellurium, r²SCAN's split-off energies were typically 5% under the measured ones (in Carrier and Wei, arXiv:cond-mat/0403409), while its gaps are usually too narrow, and its spin splittings have had only one test against measurement (Sakano et al., arXiv:1205.3005)."}, "notes": ["The bands, and so the gap, were made self-consistent with spin–orbit coupling, with no atom moved.", "Coordinates of k are in the reciprocal axes of the conventional cell.", "The remaining notes are on the crystal's structure and ground state.", "The gap in r²SCAN is typically 20 to 30% too narrow, by our tests."], "caution": "The crystal's structure or ground state is in some doubt; see the notes after the results.", "values": {"r²SCAN_gap_without_the_coupling_eV": 3.46, "r²SCAN_gap_with_the_coupling_eV": 3.46, "valence_top_at": "near k = (0.33, 0.33, 0.33)", "conduction_bottom_at": "Γ", "valence_spin_splitting_meV": 1, "conduction_spin_splitting_meV": 0, "conduction_spin_splitting_coefficient_α_eV_Å": "under 0.05"}, "structure": {"cell": {"a": 5.261, "c": 6.838}, "sites": [["Cs", "1a", 0, 0, 0], ["Sb", "1d", "1/3", "2/3", 0.5], ["Te", "1f", "2/3", "1/3", 0.5], ["O", "6l", 0.3903, 0.0083, 0.6617]], "relaxed_in": "r²SCAN", "starting_structure": "a calculated one from the Alexandria database"}, "ground_state": {"method": "r²SCAN", "program": "dft", "energy_above_hull_meV_per_atom": 34, "magnetic_order": "none"}, "notes_on_the_results": {"notes": ["Without the coupling, neither edge is a threefold level that lies clear of the other bands, so no split-off energy is given.", "Spins at the valence edge: the band's two branches lie within 1 meV of each other. The edge is a valley away from the k-points at which time reversal makes them meet, so it has no linear coefficient. Of such points the band comes nearest to the edge at L, 119 meV lower, near which its branches part by 2αk, with α of 0.05 eV Å along [0 3 1] and next to nothing across it.", "Spins at the conduction edge: the band's two branches lie within 1 meV of each other. Near Γ they have no splitting that is linear in k, or one with a coefficient under 0.05 eV Å.", "The remaining notes are on the crystal's structure and ground state.", "The crystal lies 34 meV per atom above another structure of this formula, one from the Materials Project in space group Imma."]}, "run_times": {"this_property": ["r²SCAN+SOC single point with band energies (9 atoms, 81 k-points, with a search for the band edges over many further k-points): 13 s on 16 vCPUs (AMD EPYC)."]}}